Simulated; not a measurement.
{"formula": "Ta5Nb6Pd", "space_group": "Immm", "property": "orbital make-up of the electronic states", "method": {"name": "r²SCAN, with Löwdin's projections of the states", "program": "our DFT code", "known_error": "In our tests on 61 crystals, our DFT code and VASP agreed within 0.05 eV on a centre and 1 point on a share nine times in ten, but another choice of orbitals often changes a share by 10 to 60% of itself, and typically moves a centre by 0.1 eV, or by 0.3 for an early metal's d and 0.7 for a metal's p."}, "notes": ["Our DFT code projects the states on free atoms' orbitals, made orthogonal by Löwdin's method, and our own script averages over energy, so counts and shares are approximate.", "A shell's centre is the mean energy of the middle 80% of its filled states, over all its element's atoms, and its marks are the means around their 10% and 90% points. Its count includes its share of the bonds, so a formally empty shell has one too.", "Energies are from the Fermi level, and states are counted down to −12 eV, or −17 for Ta 5d and Nb 4d. A shell may have gaps between its marks, so its centre is a mean and needn't be a level. Weight in a distant band can pull a mark far out, and the centre too.", "Densities of states are of both spins, and are converged to about 5%, except beside narrow peaks and in dips. Those at the Fermi level are averaged over about 0.1 eV, so beside a steep edge they take in its tail.", "The rest of the states lies in shells that aren't named, such as most elements' outer s, or in no orbital, as between the atoms. Most metals' empty p shells aren't projected on, so their neighbours' counts and shares take in part of that weight.", "These states are calculated without spin–orbit coupling, which would split Ta 5d."], "values": {"filled_shells": {"Ta 5d": {"electrons_per_atom": 4.0, "centre_eV": -1.74, "lower_mark_eV": -3.7, "upper_mark_eV": -0.4}, "Nb 4d": {"electrons_per_atom": 4.3, "centre_eV": -1.88, "lower_mark_eV": -4.0, "upper_mark_eV": -0.4}, "Pd 4d": {"electrons_per_atom": 9.1, "centre_eV": -3.93, "lower_mark_eV": -4.6, "upper_mark_eV": -2.1}}, "states_at_the_fermi_level_per_eV_per_atom": 0.97, "mean_states_per_eV_per_atom_in_ranges_from_the_fermi_level": {"−1.5 to 0 eV": 1.32, "−0.3 to 0 eV": 1.0, "0 to 0.3 eV": 0.88, "0 to 1.5 eV": 0.7}, "shares_at_the_fermi_level_percent": {"Nb 4d": 46, "Ta 5d": 38, "Pd 4d": 2, "the rest": 14}, "states_at_the_fermi_level_per_eV_per_atom_of_its_element": {"Ta 5d": 0.88, "Nb 4d": 0.89, "Pd 4d": 0.22}}, "structure": {"cell": {"a": 4.71, "b": 6.569, "c": 13.758}, "sites": [["Ta", "2a", 0, 0, 0], ["Ta", "4i", 0, 0, 0.3321], ["Ta", "4j", 0.5, 0, 0.1652], ["Nb", "4h", 0, 0.2511, 0.5], ["Nb", "8l", 0, 0.2484, 0.1673], ["Pd", "2d", 0.5, 0, 0.5]], "relaxed_in": "r²SCAN", "starting_structure": "a calculated one from the Alexandria database"}, "ground_state": {"method": "r²SCAN", "program": "our DFT code", "energy_above_hull_meV_per_atom": 37, "magnetic_order": "none"}, "notes_on_the_results": {"notes": ["Within 1.5 eV of the Fermi level the density of states, per eV and atom and averaged over about 0.1 eV, is highest (1.67) at −1.25 eV. It stays above half of that from −1.93 to +0.18 eV, which reaches beyond those 1.5 eV. Within 1.5 eV of the Fermi level it is lowest (0.47) at +1.35 eV."]}, "run_times": {"this_property": ["Our DFT code, r²SCAN single point with density of states (12 atoms, 8×8×8 k-mesh, 15×15×15 k-mesh for the density of states): 68 s on 16 vCPUs (AMD EPYC)."]}}